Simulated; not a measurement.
{"formula": "CaHAsO4", "space_group": "P2/c", "property": "orbital make-up of the electronic states", "method": {"name": "r²SCAN, with Löwdin's projections of the states", "program": "our DFT code", "known_error": "In our tests on 61 crystals, our DFT code and VASP agreed within 0.05 eV on a centre and 1 point on a share nine times in ten, but another choice of orbitals often changes a share by 10 to 60% of itself, and typically moves a centre by 0.1 eV, or by 0.3 for an early metal's d and 0.7 for a metal's p."}, "notes": ["Our DFT code projects the states on free atoms' orbitals, made orthogonal by Löwdin's method, and our own script averages over energy, so counts and shares are approximate.", "A shell's centre is the mean energy of the middle 80% of its filled states, over all its element's atoms, and its marks are the means around their 10% and 90% points. Its count includes its share of the bonds, so a formally empty shell has one too.", "What a shell has below the lowest energy that is counted, as in the 2s bands of N, O and F, is left out, so its count can be short.", "Energies are from the valence-band top, and states are counted down to −12 eV, or −17 for As 4s. A shell may have gaps between its marks, so its centre is a mean and needn't be a level. Weight in a distant band can pull a mark far out, and the centre too.", "The shares of the highest filled and the lowest empty state are means over any states that are degenerate with them. Those within 0.3 eV can differ, since a flatter band nearby can outweigh that state.", "The empty d shell of Ca is projected on for the shares, and not for the counts.", "The d shell of Ca is wide enough to take in part of the neighbours' states, so its weight in the filled states can be too high.", "The remaining notes are on the crystal's structure and ground state.", "The gap in r²SCAN is typically 20 to 30% too narrow, by our tests."], "caution": "Some of these results are doubtful; see the notes after them.", "values": {"filled_shells": {"H 1s": {"electrons_per_atom": 0.4, "centre_eV": -6.65, "lower_mark_eV": -8.6, "upper_mark_eV": -4.5}, "As 4s": {"electrons_per_atom": 0.5, "centre_eV": -8.43, "lower_mark_eV": -8.8, "upper_mark_eV": -7.4}, "As 4p": {"electrons_per_atom": 1.2, "centre_eV": -4.62, "lower_mark_eV": -6.3, "upper_mark_eV": -3.2}, "O 2p": {"electrons_per_atom": 5.1, "centre_eV": -2.42, "lower_mark_eV": -6.0, "upper_mark_eV": -0.6}}, "shares_within_0.3_eV_of_the_valence_band_top_percent": {"O 2p": 97, "Ca 3d": 1, "As 4p": 1, "the rest": 1}, "shares_within_0.3_eV_of_the_conduction_band_bottom_percent": {"O 2p": 18, "As 4s": 17, "H 1s": 3, "Ca 3d": 1, "the rest": 60}, "shares_of_the_highest_filled_state_percent": {"O 2p": 98, "As 4p": 1, "the rest": 1}, "shares_of_the_lowest_empty_state_percent": {"As 4s": 16, "O 2p": 16, "H 1s": 3, "Ca 3d": 1, "the rest": 65}}, "structure": {"cell": {"a": 4.756, "b": 6.424, "c": 5.428, "beta": 90.34}, "sites": [["Ca", "2e", 0, 0.2066, 0.25], ["H", "2b", 0.5, 0.5, 0], ["As", "2f", 0.5, 0.7919, 0.25], ["O", "4g", 0.2522, 0.0828, 0.9077], ["O", "4g", 0.3244, 0.3718, 0.5485]], "relaxed_in": "r²SCAN", "starting_structure": "a calculated one from the Open Quantum Materials Database"}, "ground_state": {"method": "r²SCAN", "program": "our DFT code", "energy_above_hull_meV_per_atom": 36, "magnetic_order": "none"}, "notes_on_the_results": {"notes": ["The rest of the states lies in shells that aren't named, such as most elements' outer s, or in no orbital, as between the atoms. At the conduction-band bottom it is so large that the named shells are a poor description. Most metals' empty p shells aren't projected on, so their neighbours' counts and shares take in part of that weight."]}, "run_times": {"this_property": ["Our DFT code, r²SCAN single point with density of states, 2 runs (14 atoms, 120 k-points, 1,080-point k-mesh for the density of states): 22 s each on 16 vCPUs (Intel Xeon).", "Of these, the runs added for the analysis of the shells (methods run: r²SCAN) used 5.9 vCPU-minutes.", "Of these, the runs added for the analysis of the band edges (methods run: r²SCAN) used 5.9 vCPU-minutes.", "A calculation may also rest on runs that weren't added for it."]}}